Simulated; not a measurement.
{"formula": "La5BiSb4", "space_group": "R-3m", "property": "band gap", "method": {"name": "HSE06, without phonons or spin–orbit coupling, but for the values that name the coupling", "program": "dft", "known_error": "In our tests HSE06 closed several narrow gaps, of up to 0.3 eV, and an optical one of 0.75 eV. A zero can also be false where the real crystal has a lower symmetry."}, "structure": {"cell": {"a": 4.631, "c": 56.744}, "sites": [["La", "3a", 0, 0, 0], ["La", "6c", 0, 0, 0.2009], ["La", "6c", 0, 0, 0.3996], ["Bi", "3b", 0, 0, 0.5], ["Sb", "6c", 0, 0, 0.0995], ["Sb", "6c", 0, 0, 0.3002]], "relaxed_in": "r²SCAN+rVV10", "starting_structure": "a guess, made by putting other elements into another crystal's structure, and relaxing or resizing it with learned potentials"}, "values": {"band_gap_eV": 0.0, "band_gap_with_spin_orbit_eV": 0.0}, "ground_state": {"method": "r²SCAN+rVV10", "program": "dft", "energy_above_hull_meV_per_atom": 0, "band_gap_eV": 0.0, "band_gap_with_spin_orbit_eV": 0.0, "magnetic_order": "none"}, "notes_on_the_results": {"notes": ["The valence and conduction bands overlap, by at least 0.36 eV.", "When HSE06 is made self-consistent with spin–orbit coupling, any gap is still under 0.05 eV.", "The remaining notes are on the crystal's structure and ground state.", "Spin–orbit coupling takes the ground state's density of states at the Fermi level from 0.08 to 0.13 per eV per atom."]}, "run_times": {"this_property": ["HSE06 single point with band energies (10 atoms, 49 k-points, bands at 4 k-points): 53 s on 16 vCPUs (Intel Xeon).", "HSE06+SOC single point with band energies (10 atoms, 49 k-points, bands at 1 k-point): 1.7 min on 32 vCPUs (AMD EPYC).", "Together these used 67 vCPU-minutes."]}}